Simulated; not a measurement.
{"formula": "GdNi", "space_group": "Cmcm", "property": "relaxed structure and ground state", "method": {"name": "revPBE+D3", "program": "dft", "in_general": "The crystal is relaxed with density functional theory in a plane-wave PAW code, using revPBE+D3, with spin. That is revPBE, a GGA functional, with the D3(BJ) correction for dispersion forces. DFT starts from a learned potential's guess (PET-MAD or PET-OMat) where that lies near the starting structure, and from the starting structure too where the guess goes far. A few collinear magnetic orders are tried wherever a moment survives, and the relaxation keeps the starting symmetry unless such an order lowers it. All this is at 0 K, for perfectly ordered crystals, without zero-point energy, spin–orbit coupling or a Hubbard U."}, "structure": {"cell": {"a": 3.635, "b": 10.083, "c": 4.204}, "sites": [["Gd", "4c", 0, 0.1402, 0.25], ["Ni", "4c", 0, 0.4241, 0.25]], "relaxed_in": "revPBE+D3", "starting_structure": "a measured one from the Crystallography Open Database", "before_relaxation": {"space_group": "Cmcm", "cell": {"a": 3.778, "b": 10.365, "c": 4.221}, "sites": [["Gd", "4c", 0, 0.14, 0.25], ["Ni", "4c", 0, 0.428, 0.25]]}}, "values": {"volume_Å3_per_atom": 19.26, "density_g_per_cm3": 9.31, "formation_energy_eV_per_atom": -0.388, "band_gap_eV": 0.0, "magnetic_order": "antiferromagnetic", "net_spin_moment_μB_per_formula_unit": 0.0, "largest_atomic_spin_moment_μB": 6.97}, "measured": ["Measured at an unlisted temperature: a = 3.778 Å, b = 10.365 Å and c = 4.221 Å (Blanco et al., Journal of Physics: Condensed Matter 4, 8233, 1992; COD 1539780). The relaxed volume is 6.8% smaller. In the measured cell, the relaxed fractional coordinates put every atom within 0.04 Å of its measured place."], "notes_on_the_results": {"notes": ["Relaxed GdNi: space group Cmcm, 4 atoms in the primitive cell, 19.26 Å³ per atom, 9.31 g/cm³", "Neighbours: Gd has 7 Ni (2 at 2.84, 4 at 2.85 and 1 at 2.86 Å) and 8 Gd (2 at 3.52, 4 at 3.55 and 2 at 3.63 Å). Ni has 2 Ni at 2.60 Å and 7 Gd (2 at 2.84, 4 at 2.85 and 1 at 2.86 Å).", "Formation energy: −0.388 eV per atom, from hcp Gd (space group P6_3/mmc, antiferromagnetic in revPBE+D3, unlike the real metal) and ferromagnetic fcc Ni (space group Fm-3m).", "Magnetism: antiferromagnetic, with no net moment. Spins are opposed in all of the Gd–Gd pairs at 3.52 Å and in half at 3.55 Å. The spins form (110) layers 1.0 to 2.5 Å apart, two up and two down. The moments within atomic spheres, whose radii are about 0.4 of each atom's shortest bond and so grow with it, are Gd ±6.97, Ni ±0.04 μB.", "This is the lowest state found from nine collinear starts. On the structure relaxed from parallel spins, rougher runs with fewer k-points give the states these energies in meV per Gd, by the share of Gd–Gd pairs that are opposed: this order (all at 3.53 Å, half at 3.55 Å and all at 3.63 Å), −6.4; half at 3.53 Å, half at 3.55 Å and all at 3.63 Å, −5.1; half at 3.53 Å, half at 3.55 Å and none at 3.63 Å, 0.0; parallel, 0. With each relaxed and with the full k-points, this state lies 5.9 meV per Gd below parallel spins. The list leaves out further states, from +1.3 up.", "Band gap (revPBE+D3): none, so it is a metal. The density of states at the Fermi level, averaged over about 0.1 eV, is 0.72 per eV per atom."]}, "run_times": {"this_calculation": ["revPBE+D3 single point, 15 runs (spin-polarised): from 5 s (4 atoms, 120 k-points) to 29 s (8 atoms, 240 k-points, light settings) on 4 vCPUs, summing to 3.4 min.", "revPBE+D3 single point (8 atoms, 1,440 k-points, spin-polarised): 53 s on 16 vCPUs (Intel Xeon).", "revPBE+D3 relaxation (4 atoms, 480 k-points, spin-polarised, 7 steps): 27 s on 4 vCPUs (Intel Xeon).", "revPBE+D3 relaxation, 3 runs (spin-polarised): from 19 s (4 atoms, 2,880 k-points, 6 steps) to 94 s (8 atoms, 1,440 k-points, 4 steps) on 16 vCPUs, summing to 2.4 min.", "revPBE+D3 single point with band energies (8 atoms, 1,440 k-points, bands at 416 k-points, spin-polarised): 77 s on 16 vCPUs (Intel Xeon).", "s-dftd3, D3 dispersion energies at several volumes (4 atoms): 1 s on 4 vCPUs (Intel Xeon).", "Together these used 88 vCPU-minutes."]}}